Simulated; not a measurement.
{"what": "One Xe atom of 4 eV hits bare Pt(111), at 45° from the normal, as an ion from a plasma would", "aimed_at": "point 7 of an evenly scattered sequence, travelling at 305° from the x axis", "series": "Other records change one of the energy, the projectile, the angle, the aim and the surface.", "method": "Born–Oppenheimer dynamics on r²SCAN forces from plane-wave PAW DFT in VASP, at a cutoff of 400 eV, with the PAW files Pt and Xe_GW, the Γ point, Gaussian smearing of 0.2 eV and no dipole correction. Our script moved the atoms by velocity Verlet, with a varying time step. The slab was relaxed in r²SCAN, to forces of 0.02 eV/Å, and starts at rest, with no thermal or zero-point motion. The Xe arrives as a neutral atom with 4 eV far from the surface, and stands for an ion that has been neutralised on its way in. The atoms at the slab's back are on weak springs, with friction and a mass of at least 16 daltons, so that they take up the shock as a deep solid would. Atoms over 5.5 Å to the side of the first contact have a weaker friction, which takes up what would have spread sideways, unless the projectile has touched them or they're off their sites. Spin-polarised states are tried as atoms come loose, but only for H and for those with two or more unpaired electrons when free, and not always for fast ones, which can be taken out from 1 Å beyond a bond's length. If a trial's state is lower, and the atom or group that gains the moment is loose, that gets the difference back as motion, having been pulled back by too high a state. Otherwise the difference is lost. Whatever comes clear of the slab is taken out of the cell, and its energy is corrected for the rest of its way by calculating it and the slab apart. The run ends 60 fs after the last atom had 1 eV or was on its way out, or at a limit of time or steps. It goes on for up to 510 fs after the hardest collision while a halogen, or a projectile heavier than He, is driven in and most of the energy is potential, since it may then rebound. If a bond has changed, an atom other than H is over 2 Å from its place, or the slab has gained or lost an atom, it's then relaxed with its back held, which is a sudden quench.", "surface": "The slab was cut from the bulk crystal, with 5 atomic layers. The lowest 2 are held at the bulk's places. For this impact it was repeated sideways, to 2.33 times the area. The cell is Pt₁₄₀, over 187 Å², and 9.0 Å thick. Here only 28 atoms count as its back, and the rest are free.", "known_errors": "This is one trajectory, and no yield or mean. The first collision changes smoothly with the aim and the energy, but what leaves and what damage stays can change wholly with a shift of a few tenths of an Å, as a real surface's vibrations would bring. The surface is undamaged, where one under a plasma is soon disordered. The electrons stay in their ground state, so an ion's neutralisation energy and any heating of the electrons are left out. The usual cells' sizes and frictions were tested with the learned potential NEP89 and a ZBL repulsion, on 780 impacts of Ar at 25 to 75 eV on 13 surfaces, against cells of about 800 to 1,500 atoms, which for the amorphous ones were wider but no deeper. The projectile's fate was the same in 97%, and the energy that it kept differed by a mean 0.4% of the impact's. Where either cell lost an atom off its top, both lost as many in about 70%. The counts of broken bonds differed by 28% of their mean. In r²SCAN this method passed our check against measured scattering and trapping of noble gases on Pt and W, which doesn't test damage or sputtering. For Xe of 4 to 14 eV on Pt(111), the 89 of 96 trajectories that left at the measured angles lost a mean 47% of their energy, against 53% measured at 800 K (Rettner, Barker and Bethune, Phys. Rev. Lett. 67, 2183 (1991), read off a later replot). Their mean error was 11% of the loss, and 34% of its larger changes, of which 94% had the right sign. That met the mark that we had set beforehand. Of He atoms of 8, 15 and 25 eV on W(100), in a narrower cell of 64 atoms with the c(2×2) reconstruction, 0 of 32, 4 of 32, 9 of 32 weren't reflected, which a thin slab and a short run overstate, against 1%, 6%, 20% measured (van Gorkum and Kornelsen, Radiat. Eff. 52, 25 (1980)). That met the mark that we had set beforehand.", "depths": "Depths count down from the host's top, which is the highest atom of its own elements in the slab at rest, outside any loose molecule, and are negative above that. Bonds are judged by distance.", "first_atoms_near_the_line_of_flight_in_r²SCAN": [{"atom": "Pt", "depth_Å": 0.0, "off_the_line_by_Å": 1.71, "bonded_to": "9 Pt", "its_shortest_bond_Å": 2.77, "Bader_charge_e": -0.05}, {"atom": "Pt", "depth_Å": 0.0, "off_the_line_by_Å": 0.47, "bonded_to": "9 Pt", "its_shortest_bond_Å": 2.77, "Bader_charge_e": -0.05}, {"atom": "Pt", "depth_Å": 2.33, "off_the_line_by_Å": 1.4, "bonded_to": "12 Pt", "its_shortest_bond_Å": 2.77, "Bader_charge_e": 0.04}, {"atom": "Pt", "depth_Å": 2.33, "off_the_line_by_Å": 1.86, "bonded_to": "12 Pt", "its_shortest_bond_Å": 2.77, "Bader_charge_e": 0.04}], "outcome_in_r²SCAN": "The Xe is reflected, and keeps 2.67 eV (66.6% of its energy). Nothing else leaves within 496 fs. No bond is left broken or new.", "the_trajectory_in_r²SCAN": {"fs": 496, "steps": 88, "the_projectile's_greatest_depth_Å": -2.07, "its_closest_approaches_Å": {"Pt": 2.33}, "what_came_clear": [{"what": "Xe", "through": "the top", "clear_after_fs": 436, "kinetic_energy_far_away_eV": 2.67, "degrees_from_the_normal": 60, "turned_by_degrees": 75, "cost_of_the_rest_of_its_way_when_taken_out_eV": 0.04}], "greatest_kinetic_energy_of_one_of_the_slab's_atoms_eV": {"Pt": {"in_the_trajectory": 0.49, "from_a_head-on_collision_of_two_free_atoms": 3.85}}, "where_the_energy_is_at_the_end_eV": {"the_motion_of_all_that_left": 2.67, "the_motion_of_all_that_stayed": 0.41, "potential_energy": 0.56, "taken_up_by_friction": 0.36, "lost_by_the_total's_error": 0.01}, "some_steps": {"columns": ["fs", "the projectile's depth, Å", "its kinetic energy, eV", "its nearest atom, Å", "the slab's kinetic energy, eV", "the potential energy, eV"], "rows": [[1.3, -4.39, 4.06, "Pt 4.46", 0.0, -0.06], [27.2, -3.93, 4.09, "Pt 4.05", 0.0, -0.09], [53.7, -3.47, 4.11, "Pt 3.68", 0.0, -0.11], [80.2, -3.0, 4.04, "Pt 3.23", 0.0, -0.04], [107.2, -2.55, 3.71, "Pt 2.70", 0.01, 0.27], [136.2, -2.17, 2.55, "Pt 2.34", 0.15, 1.29], [142.2, -2.12, 2.31, "Pt 2.33", 0.25, 1.44], [172.2, -2.09, 2.19, "Pt 2.60", 0.65, 1.14], [244.2, -2.65, 2.77, "Pt 2.89", 0.44, 0.76], [304.2, -3.3, 2.81, "Pt 3.49", 0.52, 0.61], [364.2, -3.94, 2.75, "Pt 4.23", 0.68, 0.44], [430.2, -4.62, 2.71, "Pt 4.73", 0.53, 0.51], [472.2, null, null, null, 0.42, 0.59]]}}, "the_hardest_collision": {"about": "The step with the greatest force on the projectile, before anything had left. Its potential energy counts from the slab at rest and the projectile far away, and is a single point in each method on r²SCAN's structures. ", "fs": 142.2, "depth_Å": -2.12, "nearest_atom": "Pt", "distance_Å": 2.33, "r²SCAN_force_eV_per_Å": 5.9, "the_projectile's_kinetic_energy_eV": 2.31, "potential_energy_eV": {"r²SCAN": 1.44, "r²SCAN+rVV10": 1.13, "PBEsol": 1.02, "RPBE": 2.15}, "the_methods'_spread": "1.13 eV, which is 28% of the impact's energy"}, "starting_structure": {"about": "36 atoms at and beneath the first contact, relaxed in r²SCAN. All places are in Cartesian Å, with x and y from the aim, and z from the host's top. The line of flight crosses x = y = 0 at z = 2.00.", "cell": [[14.422, 2.776, 0.0], [-9.615, 11.102, 0.0], [0.0, 0.0, 23.0]], "atoms": ["Pt -0.73 -0.32 0.00", "Pt -0.73 2.46 0.00", "Pt -3.13 1.07 0.00", "Pt 1.68 -1.71 0.00", "Pt -3.13 3.84 0.00", "Pt 4.08 2.46 0.00", "Pt 1.68 -4.48 0.00", "Pt 1.68 1.07 0.00", "Pt -3.13 -1.71 0.00", "Pt 1.68 3.84 0.00", "Pt -0.73 -3.09 0.00", "Pt -0.73 5.23 0.00", "Pt 4.08 -0.32 0.00", "Pt -5.54 -0.32 0.00", "Pt -5.54 2.46 0.00", "Pt -1.53 1.07 -2.33", "Pt 0.88 -0.32 -2.33", "Pt 0.88 2.46 -2.33", "Pt -1.53 -1.70 -2.33", "Pt -1.53 3.85 -2.33", "Pt -3.93 -0.32 -2.33", "Pt -3.93 2.46 -2.33", "Pt 3.28 1.07 -2.33", "Pt 0.88 -3.09 -2.33", "Pt 3.28 -1.70 -2.33", "Pt 0.88 5.24 -2.33", "Pt 3.28 3.85 -2.33", "Pt -3.93 -3.09 -2.33", "Pt -1.53 -4.48 -2.33", "Pt 0.07 1.07 -4.62", "Pt -2.33 -0.31 -4.62", "Pt -2.33 2.46 -4.62", "Pt 0.08 -1.70 -4.62", "Pt 0.08 3.85 -4.62", "Pt 2.48 -0.31 -4.62", "Pt 2.48 2.46 -4.62"]}, "run_times": ["r²SCAN relaxation in VASP (140 atoms): 4,048 s on 32 vCPUs (AMD EPYC).", "single points of a free atom or molecule in VASP, in several spin states (r²SCAN) (1 atoms): 139 s on 16 vCPUs (AMD EPYC).", "a leg of a r²SCAN trajectory in VASP, 2 runs (141 atoms): 1,956 to 12,226 s each on 32 vCPUs (AMD EPYC).", "single points in VASP (r²SCAN, r²SCAN+rVV10, PBEsol, RPBE), 2 runs (140 to 141 atoms): 1,139 to 1,199 s each on 32 vCPUs (Intel Xeon).", "single points of a free atom or molecule in VASP, in several spin states (r²SCAN, r²SCAN+rVV10, PBEsol, RPBE) (1 atoms): 111 s on 16 vCPUs (AMD EPYC).", "r²SCAN single point in VASP, with Bader's charges by critic2 (140 atoms): 1,088 s on 32 vCPUs (Intel Xeon)."]}